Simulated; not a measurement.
{"formula": "Cs6Cr2O7", "space_group": "P2_1/c", "property": "surface energy and band edges", "of": {"face": "(0 0 1)", "termination": "CsO, with O at 1.41 Å beneath it as cut"}, "method": {"name": "r²SCAN+U (U = 1 eV on Cr) on a slab", "program": "dft"}, "notes": ["The cut isn't flat, but goes round some atoms.", "The cut breaks 25.4 Cs–O (2.98 to 3.79 Å) bonds per nm², for the two new faces together.", "In the slab's middle, the orbitals that have a U started from the crystal's own filling. Near its faces they went on from a thinner slab's, which had started from that too. The free atoms were slightly shaken. The outer ions' other fillings weren't searched, and one may lie lower.", "The slab is bare and stoichiometric. A learned potential (PET-OMat) chose its cut and starting positions, from which r²SCAN+U relaxed it, with its middle held.", "The remaining notes are on the crystal's structure and ground state.", "In our tests on oxides, the gap in r²SCAN with a U missed measured ones by 0.5 eV on average, and was about as often too wide as too narrow.", "r²SCAN+U can choose the wrong magnetic order, or give one to a crystal that really has none."], "caution": "Some of these results are doubtful; see the notes after them.", "values": {"surface_energy_J_per_m2": null, "ionisation_energy_eV": null, "electron_affinity_eV": null}, "structure": {"cell": {"a": 7.238, "b": 9.807, "c": 12.167, "beta": 125.62}, "sites": [["Cs", "4e", 0.0993, 0.215, 0.2204], ["Cs", "4e", 0.2967, 0.5263, 0.0494], ["Cs", "4e", 0.4595, 0.145, 0.0846], ["Cr", "4e", 0.1719, 0.6331, 0.6274], ["O", "2a", 0, 0, 0], ["O", "4e", 0.0012, 0.7189, 0.0687], ["O", "4e", 0.2313, 0.5828, 0.7835], ["O", "4e", 0.4228, 0.6598, 0.6386]], "relaxed_in": "r²SCAN+U (U = 1 eV on Cr)", "starting_structure": "a calculated one from the Materials Project", "slab": {"atoms": 90, "thickness_A": 29.7, "surface_cell": {"a": 7.24, "b": 9.81, "gamma": 90.0}}}, "ground_state": {"method": "r²SCAN+U", "program": "dft", "energy_above_hull_meV_per_atom": 0, "magnetic_order": "antiferromagnetic"}, "notes_on_the_results": {"notes": ["More than 3.5 Å below the face, neighbouring atoms move 0.5 Å against each other as the slab relaxes, so it may no longer be a piece of this crystal. So its figures are unreliable, and none is given as a value."], "on_the_method": {"known_error": "None applies, since it gives no value."}}, "run_times": {"this_property": ["The learned potential PET-OMat, first guess at the structure, which DFT may not use (30 atoms): 12 s on 4 vCPUs (AMD EPYC).", "The learned potential PET-OMat, screening and relaxations of candidate slabs, 4 runs: from 76 s (at most 96 atoms, 1 face) to 8.3 min (at most 96 atoms, 12 faces) on 16 vCPUs (Intel Xeon), summing to 18 min.", "r²SCAN+U relaxation in a fixed cell, 14 runs (spin-polarised): from 1.7 min (30 atoms, 3×3×3 k-mesh, 5 steps) to 21 min (90 atoms, 12 k-points, cell with vacuum, 10 steps) on 16 vCPUs, summing to 81 min.", "r²SCAN+U single point, 16 runs (spin-polarised): from 19 s (30 atoms, 3×3×3 k-mesh) to 5.6 min (90 atoms, 12 k-points, cell with vacuum) on 16 vCPUs, summing to 34 min.", "r²SCAN+U single point with band energies, 5 runs (spin-polarised): from 20 s (30 atoms, 12 k-points, bands at 1 k-point) to 11 min (90 atoms, 9 k-points, bands at 14 k-points, cell with vacuum) on 16 vCPUs, summing to 34 min.", "HSE06 single point with band energies (30 atoms, 12 k-points, bands at 2 k-points, spin-polarised): 37 s on 32 vCPUs (AMD EPYC).", "HSE06 single point (60 atoms, 4 k-points, spin-polarised, cell with vacuum): 2.0 h on 32 vCPUs (Intel Xeon).", "Together these used 110 vCPU-hours.", "These runs were for 4 cuts of its faces together."]}}